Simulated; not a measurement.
{"formula": "CsBe2VCl8", "space_group": "R-3", "property": "magnetic ground state among collinear orders", "method": {"name": "r²SCAN+U+rVV10 (U = 1 eV on V)", "program": "dft", "known_error": "On oxides and halides with a U in our tests, it told rightly whether a magnet has a net moment or is an antiferromagnet in 158 of 184, missed measured ordered moments by 0.3 μB on average, and gave an order to 10 of 11 that really have none. Its competing phases and elements may have used any of our builds. Put on one zero, their energies agreed within 0.13 meV per atom in nine of ten, but about one magnetic run in fifty ended in another state."}, "notes": ["The moments are spins alone, and a site's is that within a sphere whose radius is about 0.4 of its atom's shortest bond.", "In our tests on five chlorides and bromides, the gap in r²SCAN with a U was up to 1.5 eV too narrow."], "caution": "Some of these results are doubtful; see the notes after them.", "values": {"magnetic_order": "ferromagnetic", "kind_of_order_is_decided_in_this_method": false, "net_moment_μB_per_formula_unit": 2.0, "magnetisation_T": 0.083, "site_moments_μB": {"V": 1.77}, "list_of_orders": [{"order": "parallel spins", "energy_meV_per_magnetic_atom": 0}, {"order": "spins opposed in none of the V–V pairs at 5.99 Å and all at 9.63 Å", "energy_meV_per_magnetic_atom": 0.0}, {"order": "spins opposed in 2/3 of the V–V pairs at 5.99 Å and 2/3 at 9.63 Å", "energy_meV_per_magnetic_atom": 0.1}, {"order": "spins opposed in 2/3 of the V–V pairs at 5.99 Å and 1/3 at 9.63 Å", "energy_meV_per_magnetic_atom": 0.1}]}, "structure": {"cell": {"a": 5.988, "c": 26.972}, "sites": [["Cs", "3a", 0, 0, 0], ["Be", "6c", 0, 0, 0.2426], ["V", "3b", 0, 0, 0.5], ["Cl", "6c", 0, 0, 0.3145], ["Cl", "18f", 0.0004, 0.3464, 0.1153]], "relaxed_in": "r²SCAN+U+rVV10 (U = 1 eV on V)", "starting_structure": "a calculated one from the Alexandria database"}, "ground_state": {"method": "r²SCAN+U+rVV10", "program": "dft", "energy_above_hull_meV_per_atom": 39}, "notes_on_the_results": {"notes": ["By their coarse meshes of k-points, the list's energies can be several meV off.", "The lowest orders that were compared lie within 1 meV per magnetic atom of each other, so in this method the crystal would order only below about 10 K, if at all, unless other pairs of spins couple more strongly.", "The crystal's relaxation moved far from the starting structure.", "The magnetic order is undecided, since the lowest states are too close to rank with confidence. One of them has opposed spins and no net moment, and the values are for another.", "This is the lowest state found from eight collinear starts. The list's distances and energies, per V, are from rougher runs with fewer k-points, on the structure relaxed from parallel spins. With the full k-points, and relaxed only where that promised a gain, the best other state lies within 0.1 meV per V of it. In the rougher runs, an opposed order at +0.1 meV per V has a gap in r²SCAN+U+rVV10 that is 0.14 eV wider than parallel spins'. The list leaves out the state without moments, which lies at +2017.", "The electrons with a U may settle in several states, and this is the lowest that a search found in this cell."]}}